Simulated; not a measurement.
{"formula": "ScW2Tc3", "space_group": "P4/mmm", "property": "Bader charges", "method": {"name": "r²SCAN, with Bader's analysis of the density", "program": "our DFT code", "known_error": "In our tests on over 100 crystals, our DFT code's and VASP's mean charges of an element differed by 0.01 e in the median, and by about 0.3 e at most, in perchlorates, where our DFT code's match a calculation with all the electrons."}, "notes": ["Sites are numbered by element in the order of the structure's list, and are given only where an element's atoms differ by 0.05 e or more.", "A Bader charge is not an oxidation state: in a salt it's usually smaller, and in an alloy it also counts how the atoms share the space.", "Our own script averages the atoms' charges, and gives any maximum of the density on a bond between two like atoms of a non-metal or metalloid to those atoms.", "Electrons between the atoms, as in an electride, count as an atom's unless the density has a maximum there.", "The values leave out spin–orbit coupling."], "values": {"mean_charges_e": {"Sc": 1.46, "W": 0.48, "Tc": -0.8}, "charges_of_unlike_sites_e": {"Tc1": -0.47, "Tc2": -0.97}, "mean_basin_volumes_Å3": {"Sc": 10.1, "W": 14.9, "Tc": 18.1}}, "structure": {"cell": {"a": 3.13, "c": 9.623}, "sites": [["Sc", "1a", 0, 0, 0], ["W", "2g", 0, 0, 0.3329], ["Tc", "1d", 0.5, 0.5, 0.5], ["Tc", "2h", 0.5, 0.5, 0.1842]], "relaxed_in": "r²SCAN", "starting_structure": "a calculated one from the Open Quantum Materials Database"}, "ground_state": {"method": "r²SCAN", "program": "our DFT code", "energy_above_hull_meV_per_atom": 0, "magnetic_order": "none"}, "run_times": {"this_property": ["Our DFT code, r²SCAN single point with Bader charges (6 atoms, 968 k-points): 28 s on 4 vCPUs (Intel Xeon)."]}}